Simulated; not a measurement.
{"formula": "Pd6AuGe", "space_group": "P4/mmm", "property": "relaxed structure and formation energy", "method": {"name": "r²SCAN", "program": "dft", "known_error": "On alloys and other crystals with few anions or none in our tests, it missed measured formation enthalpies by 0.05 eV per atom and volumes by 1.5% on average. Its competing phases and elements may have used any of our builds. Put on one zero, their energies agreed within 0.13 meV per atom in nine of ten, but about one magnetic run in fifty ended in another state."}, "notes": ["A learned potential took the relaxation's first steps, and DFT finished it. No distortion of lower symmetry was looked for, except any that an order of spins or orbitals brings, so the crystal may be unstable against one.", "The values with spin–orbit coupling rest on a further run, with no atom moved. All the others leave it out.", "The hull is built from a list of measured and predicted phases of these elements, in the same method. Most of those were relaxed by a learned potential and then loosely by DFT, which in a few left the potential's cell as it was.", "In our tests the cohesive energies of 22 transition metals missed by 0.4 eV per atom on average, and a compound carries its elements' errors in proportion.", "The states at the Fermi level are averaged over about 0.1 eV.", "A label such as Pd1 counts that element's sites, in the structure's order.", "The formation energy is relative to fcc Pd (ferromagnetic in r²SCAN, unlike the real metal; the moments lower that metal by about 10 meV per Pd atom), fcc Au and diamond Ge.", "Our list of phases has no other structure of this formula, so none was compared."], "structure": {"cell": {"a": 4.035, "c": 7.443}, "sites": [["Pd", "1a", 0, 0, 0], ["Pd", "1b", 0, 0, 0.5], ["Pd", "4i", 0, 0.5, 0.2631], ["Au", "1c", 0.5, 0.5, 0], ["Ge", "1d", 0.5, 0.5, 0.5]], "relaxed_in": "r²SCAN", "before_relaxation": {"source": "a calculated one from the Alexandria database", "space_group": "P4/mmm", "cell": {"a": 4.032, "c": 7.67}, "sites": [["Pd", "1a", 0, 0, 0], ["Pd", "1b", 0, 0, 0.5], ["Pd", "4i", 0, 0.5, 0.2617], ["Au", "1c", 0.5, 0.5, 0], ["Ge", "1d", 0.5, 0.5, 0.5]]}}, "values": {"formation_energy_eV_per_atom": -0.2, "energy_above_hull_meV_per_atom": 60, "cohesive_energy_eV_per_atom": 4.19, "band_gap_eV": 0.0, "states_at_fermi_level_per_eV_per_atom": 0.69, "unenhanced_sommerfeld_coefficient_mJ_per_K2_per_mol_of_atoms": 1.64, "density_g_per_cm3": 12.44, "volume_Å3_per_atom": 15.15, "magnetic_order": "none", "formation_energy_with_spin_orbit_eV_per_atom": -0.202, "band_gap_with_spin_orbit_eV": 0.0, "states_at_fermi_level_with_spin_orbit_per_eV_per_atom": 0.69, "dimensions_of_bonding": 3, "is_polar": false, "nearest_neighbours_Å": {"Pd–Ge": 2.68, "Pd–Pd": 2.68, "Pd–Au": 2.81}, "neighbours": {"Pd1": "8 Pd at 2.81 Å and 4 Au at 2.85 Å [cuboctahedron]", "Pd2": "8 Pd at 2.68 Å and 4 Ge at 2.85 Å [cuboctahedron]", "Pd3": "8 Pd (2 at 2.68, 2 at 2.81 and 4 at 2.85 Å), 2 Ge at 2.68 Å and 2 Au at 2.81 Å [cuboctahedron]", "Au": "12 Pd (8 at 2.81 and 4 at 2.85 Å) [cuboctahedron]", "Ge": "12 Pd (8 at 2.68 and 4 at 2.85 Å) [cuboctahedron]"}, "shortest_distances_of_other_pairs_Å": {"Au–Ge": 3.72}, "lowest_mixture_of_other_formulas": [{"formula": "Pd5Ge", "space_group": "C2/m", "share_of_atoms": 0.75, "formation_energy_eV_per_atom": -0.31, "structure_is_from": "the Materials Project"}, {"formula": "PdAu", "space_group": "I4_1/amd", "share_of_atoms": 0.25, "formation_energy_eV_per_atom": -0.111, "structure_is_from": "our own calculations"}], "energy_above_that_mixture_meV_per_atom": 60}, "notes_on_the_results": {"notes": ["No lower state came from starting with parallel spins."]}, "run_times": {"relaxation_and_ground_state": ["The learned potential PET-MAD, first guess at the structure, which DFT may not use (8 atoms): 14 s on 4 vCPUs (AMD EPYC).", "r²SCAN single point, 5 runs (8 atoms): from 8 s (294 k-points, light settings) to 15 s (720 k-points) on 4 vCPUs (AMD EPYC), summing to 59 s.", "r²SCAN relaxation (8 atoms, 294 k-points, 7 steps): 20 s on 4 vCPUs (AMD EPYC).", "r²SCAN relaxation (8 atoms, 720 k-points, 5 steps): 13 s on 16 vCPUs (AMD EPYC).", "r²SCAN single point with band energies (8 atoms, 384 k-points, bands at 186 k-points): 19 s on 4 vCPUs (AMD EPYC).", "r²SCAN single point with density of states (8 atoms, 144 k-points, 1,152-point k-mesh for the density of states): 17 s on 4 vCPUs (AMD EPYC).", "r²SCAN+SOC single point with density of states (8 atoms, 144 k-points, 1,152-point k-mesh for the density of states): 17 s on 16 vCPUs (AMD EPYC).", "Together these used 17 vCPU-minutes."]}}